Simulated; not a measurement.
{"formula": "Ti3IrSe8", "space_group": "R-3m", "property": "relaxed structure and formation energy", "method": {"name": "r²SCAN+rVV10", "program": "dft", "known_error": "On layered crystals in our tests, it missed measured formation enthalpies by 0.08 eV per atom and volumes by 1.9% on average. Its competing phases and elements may have used any of our builds. Put on one zero, their energies agreed within 0.13 meV per atom in nine of ten, but about one magnetic run in fifty ended in another state."}, "notes": ["A learned potential took the relaxation's first steps, and DFT finished it. No distortion of lower symmetry was looked for, except any that an order of spins or orbitals brings, so the crystal may be unstable against one.", "The values with spin–orbit coupling rest on a further run, with no atom moved. All the others leave it out.", "The hull is built from a list of measured and predicted phases of these elements, in the same method. Most of those were relaxed by a learned potential and then loosely by DFT, which in a few left the potential's cell as it was.", "In our tests the cohesive energies of 22 transition metals missed by 0.4 eV per atom on average, and a compound carries its elements' errors in proportion.", "The states at the Fermi level are averaged over about 0.1 eV.", "A label such as Se1 counts that element's sites, in the structure's order.", "Our list of phases has no other structure of this formula, so none was compared."], "values": {"formation_energy_eV_per_atom": -1.022, "energy_above_hull_meV_per_atom": 59, "cohesive_energy_eV_per_atom": 4.69, "band_gap_eV": 0.0, "states_at_fermi_level_per_eV_per_atom": 0.37, "unenhanced_sommerfeld_coefficient_mJ_per_K2_per_mol_of_atoms": 0.87, "density_g_per_cm3": 6.07, "volume_Å3_per_atom": 22.04, "magnetic_order": "none", "formation_energy_with_spin_orbit_eV_per_atom": -1.023, "band_gap_with_spin_orbit_eV": 0.0, "states_at_fermi_level_with_spin_orbit_per_eV_per_atom": 0.43, "dimensions_of_bonding": 2, "is_polar": false, "nearest_neighbours_Å": {"Ir–Se": 2.52, "Ti–Se": 2.54}, "neighbours": {"Ti": "6 Se at 2.54 Å [TiSe₆ octahedron, angles 86 to 94°]", "Ir": "6 Se at 2.52 Å [IrSe₆ octahedron, angles 86 to 94°]", "Se1": "3 Ti at 2.54 Å", "Se2": "1 Ir at 2.52 Å and 2 Ti at 2.54 Å"}, "shortest_distances_of_other_pairs_Å": {"Ti–Ti": 3.47, "Ti–Ir": 3.47}, "lowest_mixture_of_other_formulas": [{"formula": "TiSe2", "space_group": "P-3m1", "share_of_atoms": 0.75, "formation_energy_eV_per_atom": -1.304, "structure_is_from": "the Materials Project"}, {"formula": "IrSe2", "space_group": "Pnma", "share_of_atoms": 0.25, "formation_energy_eV_per_atom": -0.414, "structure_is_from": "the Materials Project"}], "energy_above_that_mixture_meV_per_atom": 59}, "structure": {"cell": {"a": 6.932, "c": 19.068}, "sites": [["Ti", "9d", 0.5, 0, 0.5], ["Ir", "3b", 0, 0, 0.5], ["Se", "6c", 0, 0, 0.2486], ["Se", "18h", 0.165, 0.835, 0.5817]], "relaxed_in": "r²SCAN+rVV10", "before_relaxation": {"source": "a calculated one from the Alexandria database", "space_group": "R-3m", "cell": {"a": 6.944, "c": 20.817}, "sites": [["Ti", "9d", 0.5, 0, 0.5], ["Ir", "3b", 0, 0, 0.5], ["Se", "6c", 0, 0, 0.2429], ["Se", "18h", 0.1654, 0.8346, 0.5761]]}}, "notes_on_the_results": {"notes": ["Through its 6 Se, Ti shares edges with 4 Ti and 2 Ir. Through its 6 Se, Ir shares edges with 6 Ti.", "The strongest bonds, judged by their lengths, form layers, and the shortest contact between those is Se–Se at 3.79 Å.", "The formation energy is relative to ω-Ti (lower in r²SCAN+rVV10 than its usual form), fcc Ir and trigonal Se.", "No lower state came from starting with parallel or opposed spins."]}, "run_times": {"relaxation_and_ground_state": ["The learned potential PET-MAD, first guess at the structure, which DFT may not use (12 atoms): 12 s on 4 vCPUs (AMD EPYC).", "r²SCAN+rVV10 single point, 6 runs (12 atoms): from 10 s (5×5×5 k-mesh, light settings) to 15 s (5×5×5 k-mesh, spin-polarised, light settings) on 4 vCPUs (AMD EPYC), summing to 79 s.", "r²SCAN+rVV10 single point, 3 runs (24 atoms, 64 k-points, spin-polarised, light settings): 14 to 26 s each on 16 vCPUs (AMD EPYC), summing to 56 s.", "r²SCAN+rVV10 relaxation, 2 runs (12 atoms): 14 s (7×7×7 k-mesh, 4 steps) and 17 s (162 k-points, 6 steps) on 16 vCPUs (AMD EPYC).", "r²SCAN+rVV10 single point with band energies (12 atoms, 200 k-points, bands at 94 k-points): 12 s on 16 vCPUs (AMD EPYC).", "r²SCAN+rVV10 single point with density of states (12 atoms, 108 k-points, 864-point k-mesh for the density of states): 12 s on 16 vCPUs (AMD EPYC).", "r²SCAN+rVV10+SOC single point with density of states (12 atoms, 108 k-points, 864-point k-mesh for the density of states): 33 s on 16 vCPUs (AMD EPYC).", "Together these used 44 vCPU-minutes."]}}